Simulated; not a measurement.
{"formula": "HfIrSb", "space_group": "F-43m", "property": "surface energy and band edges", "of": {"face": "(3 3 1)", "terminations": ["Sb, with Ir at 0.36 Å beneath it as cut", "Hf, with Ir at 0.36 Å beneath it as cut"]}, "method": {"name": "r²SCAN on a slab, with HSE06 for the band edges that are marked so", "program": "dft", "known_error": "In our tests on ten faces, ionisation energies were on average 0.4 eV off in HSE06 and 0.8 in r²SCAN, and up to 1.1 and 1.7 too low (MgO), and seven faces' affinities 0.3 and 0.4 eV off on average, and up to 0.9 and 1.2; the surface energy is untested."}, "notes": ["The band edges given are the crystal's own.", "The surface stress is rough: in our test on one face of a metal, it went from 0.8 to 1.9 N/m with the mesh and the thickness.", "The cut breaks 16.2 Hf–Sb (3.15 Å), 6.9 Hf–Ir (2.73 Å) and 6.9 Ir–Sb (2.73 Å) bonds per nm², for the two new faces together.", "The slab's two sides differ, so its energy and stress are their means, and any pair of numbers is in the order of the terminations.", "The slab is bare and stoichiometric. A learned potential (PET-OMat) chose its cut and starting positions, from which r²SCAN relaxed it, with its middle held. A reconstruction may have been missed.", "The remaining notes are on the crystal's structure and ground state.", "The gap in r²SCAN is typically 20 to 30% too narrow, by our tests.", "With spin–orbit coupling a gap in r²SCAN is usually too narrow, so it needn't be nearer the real one than the gap without."], "caution": "Some of these results are doubtful; see the notes after them.", "values": {"mean_surface_energy_J_per_m2": 1.93, "ionisation_energy_eV": [4.61, 3.8], "electron_affinity_eV": [3.29, 2.49], "ionisation_energy_hse06_eV": [4.6, 3.89], "electron_affinity_hse06_eV": [2.93, 2.22], "work_function_eV": [4.4, 3.59], "mean_tensile_surface_stress_averaged_over_directions_N_per_m": 1.7, "outer_atoms_move_out_from_slab_middle_A": [{"Sb": -0.08}, {"Hf": -0.19}]}, "structure": {"cell": {"a": 6.299}, "sites": [["Hf", "4a", 0, 0, 0], ["Ir", "4c", 0.25, 0.25, 0.25], ["Sb", "4b", 0.5, 0.5, 0.5]], "relaxed_in": "r²SCAN", "starting_structure": "a calculated one from the Open Quantum Materials Database", "slab": {"atoms": 42, "thickness_A": 20.2, "surface_cell": {"a": 4.45, "b": 9.96, "gamma": 77.1}}}, "ground_state": {"method": "r²SCAN", "program": "dft", "energy_above_hull_meV_per_atom": 0, "magnetic_order": "none"}, "notes_on_the_results": {"notes": ["The slab has no gap, because its faces have states of their own or charge passes between them. Moments or a larger reconstruction could open a gap and lower the energy.", "The band edges in HSE06 rest on its gap for the crystal, of 1.66 eV. In our tests on eight semiconductors of Ru or Ir, HSE06's gaps were 0.3 eV wider than measured on average, and r²SCAN's were the nearer in six.", "HSE06 was run on a mesh that is coarse for a slab with no gap, so its band edges are less sure.", "The values leave out spin–orbit coupling, which takes the crystal's gap from 1.32 to 1.17 eV, and can move both band edges."]}, "run_times": {"this_property": ["The learned potential PET-OMat, first guess at the structure, which DFT may not use (3 atoms): 8 s on 4 vCPUs (AMD EPYC).", "The learned potential PET-OMat, screening and relaxations of candidate slabs, 4 runs (at most 128 atoms): from 20 s (1 face) to 78 s (7 faces) on 16 vCPUs, summing to 2.7 min.", "r²SCAN relaxation in a fixed cell, 10 runs (cell with vacuum): from 15 s (21 atoms, 12 k-points, 5 steps) to 3.0 min (42 atoms, 36 k-points, 5 steps) on 16 vCPUs (AMD EPYC), summing to 10 min.", "r²SCAN relaxation in a fixed cell (15 atoms, 16 k-points, cell with vacuum, 5 steps): 44 s on 4 vCPUs (AMD EPYC).", "r²SCAN single point, 14 runs: from 7 s (3 atoms, 175 k-points) to 97 s (3 atoms, 3,510 k-points) on 4 vCPUs (AMD EPYC), summing to 9.1 min.", "r²SCAN single point, 12 runs (cell with vacuum): from 22 s (18 atoms, 169 k-points) to 3.5 min (42 atoms, 78 k-points) on 16 vCPUs, summing to 17 min.", "r²SCAN single point with band energies, 2 runs (cell with vacuum): 67 s (30 atoms, 35 k-points, bands at 26 k-points) and 3.4 min (42 atoms, 81 k-points, bands at 16 k-points) on 16 vCPUs (Intel Xeon).", "r²SCAN single point with band energies, 2 runs (3 atoms, bands at 1 k-point): 3 s (5×5×5 k-mesh) and 4 s (6×6×6 k-mesh) on 4 vCPUs (AMD EPYC).", "HSE06 single point with band energies (3 atoms, 6×6×6 k-mesh, bands at 3 k-points): 16 s on 16 vCPUs (AMD EPYC).", "HSE06 single point, 4 runs (cell with vacuum): from 70 s (15 atoms, 25 k-points) to 4.3 min (30 atoms, 16 k-points) on 16 vCPUs (AMD EPYC), summing to 11 min.", "Together these used 13 vCPU-hours.", "These runs were for 5 cuts of its faces together."]}}